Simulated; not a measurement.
{"formula": "La3Cu3As4", "space_group": "I-43d", "property": "effective masses", "method": {"name": "r²SCAN without spin–orbit coupling or phonons, as the bare bands' conductivity masses, averaged over each edge's carriers at 300 K", "program": "The DFT code and BoltzTraP2 26.3.1", "known_error": "In our tests against HSE06 with spin–orbit coupling, r²SCAN's mean masses were 8% off for the electrons of 12 semiconductors and 13% off for the holes of nine, which were mostly too light."}, "notes": ["The distance to the next band is the least at one k-point, among the states within 0.1 eV of the edge.", "Spin–orbit coupling splits a degenerate valence top, and in our tests on nine cubic crystals made the holes' density-of-states mass 1.8 times lighter."], "values": {"electron_mass_mₑ": 0.4, "electron_density_of_states_mass_mₑ": 0.6, "effective_density_of_conduction_states_at_300_K_per_cm3": 1.2e+19, "conduction_bottom_at": "Γ", "distance_to_the_next_conduction_band_eV": 0.0, "hole_mass_mₑ": 0.88, "hole_density_of_states_mass_mₑ": 2.1, "effective_density_of_valence_states_at_300_K_per_cm3": 7.9e+19, "valence_top_at": "Γ", "distance_to_the_next_valence_band_eV": 0.0}, "structure": {"cell": {"a": 9.44}, "sites": [["La", "12a", 0.375, 0, 0.25], ["Cu", "12b", 0.875, 0, 0.25], ["As", "16c", 0.0751, 0.0751, 0.0751]], "relaxed_in": "r²SCAN", "starting_structure": "a calculated one from the Open Quantum Materials Database"}, "ground_state": {"method": "r²SCAN", "program": "dft", "energy_above_hull_meV_per_atom": 106, "magnetic_order": "none"}, "notes_on_the_results": {"notes": ["Two bands meet at the conduction bottom, to within 5 meV.", "Three bands meet at the valence top, to within 5 meV.", "The remaining notes are on the crystal's structure and ground state.", "At its size, the gap in r²SCAN is typically 20 to 40% too narrow, by our tests, and can be under half the real one."]}, "run_times": {"this_property": ["r²SCAN single point with band energies, 2 runs (20 atoms, 4×4×4 k-mesh): 11 s (bands at 1 k-point) and 34 s (bands at 10 k-points) on 4 vCPUs (AMD EPYC).", "r²SCAN single point with band energies, 6 runs (20 atoms, 4×4×4 k-mesh): from 23 s (bands at 60 k-points) to 2.5 min (bands at 320 k-points) on 16 vCPUs (AMD EPYC), summing to 6.8 min.", "BoltzTraP2, band interpolation and Boltzmann transport (20 atoms, 6 bands, 156 irreducible k-points): 4 s on 4 vCPUs (AMD EPYC).", "Together these used 1.9 vCPU-hours."]}}